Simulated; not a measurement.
{"series": "elimination from an adsorbed fragment, as the crystal changes (reaction: OH* + H* → O* + H₂(g); face: (10-10); cover of the other sites: none; site: two bonded surface atoms)", "what_changes": "the crystal", "about": "These values are gathered from the members' own records, and the series may have further members that aren't given here. A pair of members is compared in the methods that have both. The methods disagree on it if two put it in opposite orders, each by more than any stated margin, and it's otherwise too close to tell if one is within that margin. Signs are counted likewise. A percentage is null where the mean size is within the margin. Agreement between methods doesn't show that they're right.", "quantities": [{"quantity": "the barrier from the lowest earlier minimum on the surface to the saddle, in eV", "methods_and_checks": ["Plane-wave PAW DFT on slabs in the DFT code, with no zero-point terms. A learned potential proposed the structures, r²SCAN+rVV10 converged them, and any other method is a single point on those. This sort of step hasn't been checked against measurements. Where 17 of our saddles' energies from the gas were set against experiments, mostly for small molecules on silicon and metals, r²SCAN+rVV10 was off by 0.38 eV on average (70% of their mean size), and too low in 16. On the same structures the error was 0.30 eV (55%) in rev-vdW-DF2, 0.28 eV (51%) in RPBE. RPBE has no dispersion term, so can put a state that dispersion binds, as it does a large adsorbed molecule, far too high. The methods' agreement is therefore also counted without it."], "members": [{"member": "GaN, at two bonded surface atoms (Ga–OH and N–H)", "r²SCAN+rVV10": 4.76, "HSE06-D3(BJ)": 4.9, "rev-vdW-DF2": 4.47, "RPBE": 4.64}, {"member": "InN, at two bonded surface atoms (In–OH and N–H)", "note": "Its own record lists a doubt.", "r²SCAN+rVV10": 4.92, "HSE06-D3(BJ)": 5.29, "rev-vdW-DF2": 4.81, "RPBE": 4.83}], "agreement": {"margin": 0.03, "all methods but RPBE": {"on_each_member's_sign": {"agree": 2, "disagree": 0}, "on_each_pair's_order": {"agree": 1, "disagree": 0}}, "all methods": {"on_each_member's_sign": {"agree": 2, "disagree": 0}, "on_each_pair's_order": {"agree": 1, "disagree": 0}}, "HSE06-D3(BJ) against r²SCAN+rVV10": {"on_each_member's_sign": {"agree": 2, "disagree": 0}, "on_each_pair's_order": {"agree": 1, "disagree": 0}, "mean_difference": 0.255, "mean_absolute_difference_as_percent_of_the_mean_size": 5.3, "mean_absolute_difference_in_changes_between_members_as_percent_of_their_mean_size": 143.7}, "rev-vdW-DF2 against r²SCAN+rVV10": {"on_each_member's_sign": {"agree": 2, "disagree": 0}, "on_each_pair's_order": {"agree": 1, "disagree": 0}, "mean_difference": -0.2, "mean_absolute_difference_as_percent_of_the_mean_size": 4.1, "mean_absolute_difference_in_changes_between_members_as_percent_of_their_mean_size": 112.5}, "RPBE against r²SCAN+rVV10": {"on_each_member's_sign": {"agree": 2, "disagree": 0}, "on_each_pair's_order": {"agree": 1, "disagree": 0}, "mean_difference": -0.105, "mean_absolute_difference_as_percent_of_the_mean_size": 2.2, "mean_absolute_difference_in_changes_between_members_as_percent_of_their_mean_size": 18.8}}}, {"quantity": "the largest rise on the whole way from the reactants to the products, any desorption included, in eV", "methods_and_checks": ["Plane-wave PAW DFT on slabs in the DFT code, with no zero-point terms. A learned potential proposed the structures, r²SCAN+rVV10 converged them, and any other method is a single point on those. This sort of step hasn't been checked against measurements. Where 17 of our saddles' energies from the gas were set against experiments, mostly for small molecules on silicon and metals, r²SCAN+rVV10 was off by 0.38 eV on average (70% of their mean size), and too low in 16. On the same structures the error was 0.30 eV (55%) in rev-vdW-DF2, 0.28 eV (51%) in RPBE. RPBE has no dispersion term, so can put a state that dispersion binds, as it does a large adsorbed molecule, far too high. The methods' agreement is therefore also counted without it."], "members": [{"member": "GaN, at two bonded surface atoms (Ga–OH and N–H)", "r²SCAN+rVV10": 4.76, "HSE06-D3(BJ)": 4.9, "rev-vdW-DF2": 4.47, "RPBE": 4.64}, {"member": "InN, at two bonded surface atoms (In–OH and N–H)", "note": "Its own record lists a doubt.", "r²SCAN+rVV10": 4.92, "HSE06-D3(BJ)": 5.29, "rev-vdW-DF2": 4.81, "RPBE": 4.83}], "agreement": {"margin": 0.03, "all methods but RPBE": {"on_each_member's_sign": {"agree": 2, "disagree": 0}, "on_each_pair's_order": {"agree": 1, "disagree": 0}}, "all methods": {"on_each_member's_sign": {"agree": 2, "disagree": 0}, "on_each_pair's_order": {"agree": 1, "disagree": 0}}, "HSE06-D3(BJ) against r²SCAN+rVV10": {"on_each_member's_sign": {"agree": 2, "disagree": 0}, "on_each_pair's_order": {"agree": 1, "disagree": 0}, "mean_difference": 0.255, "mean_absolute_difference_as_percent_of_the_mean_size": 5.3, "mean_absolute_difference_in_changes_between_members_as_percent_of_their_mean_size": 143.7}, "rev-vdW-DF2 against r²SCAN+rVV10": {"on_each_member's_sign": {"agree": 2, "disagree": 0}, "on_each_pair's_order": {"agree": 1, "disagree": 0}, "mean_difference": -0.2, "mean_absolute_difference_as_percent_of_the_mean_size": 4.1, "mean_absolute_difference_in_changes_between_members_as_percent_of_their_mean_size": 112.5}, "RPBE against r²SCAN+rVV10": {"on_each_member's_sign": {"agree": 2, "disagree": 0}, "on_each_pair's_order": {"agree": 1, "disagree": 0}, "mean_difference": -0.105, "mean_absolute_difference_as_percent_of_the_mean_size": 2.2, "mean_absolute_difference_in_changes_between_members_as_percent_of_their_mean_size": 18.8}}}, {"quantity": "the reaction energy, in eV", "methods_and_checks": ["Plane-wave PAW DFT on slabs in the DFT code, with no zero-point terms. A learned potential proposed the structures, r²SCAN+rVV10 converged them, and any other method is a single point on those. This sort of step hasn't been checked against measurements. Where 17 of our saddles' energies from the gas were set against experiments, mostly for small molecules on silicon and metals, r²SCAN+rVV10 was off by 0.38 eV on average (70% of their mean size), and too low in 16. On the same structures the error was 0.30 eV (55%) in rev-vdW-DF2, 0.28 eV (51%) in RPBE. RPBE has no dispersion term, so can put a state that dispersion binds, as it does a large adsorbed molecule, far too high. The methods' agreement is therefore also counted without it."], "members": [{"member": "GaN, at two bonded surface atoms (Ga–OH and N–H)", "r²SCAN+rVV10": 4.55, "HSE06-D3(BJ)": 4.68, "rev-vdW-DF2": 4.24, "RPBE": 4.15}, {"member": "InN, at two bonded surface atoms (In–OH and N–H)", "note": "Its own record lists a doubt.", "r²SCAN+rVV10": 4.47, "HSE06-D3(BJ)": 4.52, "rev-vdW-DF2": 4.1, "RPBE": 3.99}], "agreement": {"margin": 0.03, "all methods but RPBE": {"on_each_member's_sign": {"agree": 2, "disagree": 0}, "on_each_pair's_order": {"agree": 1, "disagree": 0}}, "all methods": {"on_each_member's_sign": {"agree": 2, "disagree": 0}, "on_each_pair's_order": {"agree": 1, "disagree": 0}}, "HSE06-D3(BJ) against r²SCAN+rVV10": {"on_each_member's_sign": {"agree": 2, "disagree": 0}, "on_each_pair's_order": {"agree": 1, "disagree": 0}, "mean_difference": 0.09, "mean_absolute_difference_as_percent_of_the_mean_size": 2.0, "mean_absolute_difference_in_changes_between_members_as_percent_of_their_mean_size": 100.0}, "rev-vdW-DF2 against r²SCAN+rVV10": {"on_each_member's_sign": {"agree": 2, "disagree": 0}, "on_each_pair's_order": {"agree": 1, "disagree": 0}, "mean_difference": -0.34, "mean_absolute_difference_as_percent_of_the_mean_size": 7.5, "mean_absolute_difference_in_changes_between_members_as_percent_of_their_mean_size": 75.0}, "RPBE against r²SCAN+rVV10": {"on_each_member's_sign": {"agree": 2, "disagree": 0}, "on_each_pair's_order": {"agree": 1, "disagree": 0}, "mean_difference": -0.44, "mean_absolute_difference_as_percent_of_the_mean_size": 9.8, "mean_absolute_difference_in_changes_between_members_as_percent_of_their_mean_size": 100.0}}}]}